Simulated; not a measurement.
{"material": "amorphous SiO₂/largely crystalline HfO₂ with an oxide layer of 75% Gd and 25% Ba", "family": "dipole layers between amorphous silica and largely crystalline hafnia", "design": {"dopant": "Ba", "codopant": "Gd", "share": 75}, "added_cations_1e14_per_cm2": {"Ba": 1.81, "Gd": 5.44}, "method": "Learned potentials made this structure. NEP89 quenched the two films, and PET-MAD relaxed them, and then, with every mass set to 25 u, melted the middle of the stack at 5000 K, held it at 3200 K for 4.5 ps, cooled it to 1400 K in 9 ps and then to 100 K, and relaxed it. r²SCAN in VASP at 420 eV (PAW, Γ point, dipole correction) then relaxed it for up to 12 steps, towards 0.12 eV/Å. Atoms tagged 0 stayed where the potentials put them, and those tagged 2 moved as one body. A threshold shift is the vacuum step of a blank, which is the same stack with a layer of HfO₂, less this stack's. The learned potential is poor for open 4f shells, so it melted Y in place of Gd, and only the DFT relaxation tells the two apart. There Gd is trivalent, with its 4f electrons held in the core, so their levels are left out of the gap. Our DFT code has no PAW file of Eu, Gd or Yb with 4f in the core, so VASP calculated these cells. The undoped ones are our DFT code's.", "check_against_measurements": "This method missed its check: for six elements, differences between mean shifts were 0.32 V off, where 0.25 was allowed and predicting no change gives 0.44. That supports a large change's direction, and not its size. The other quantities are unchecked. No measured shift was compared for Ba. Measured with Gd alone, in other stacks: about −0.35 V from a cap of unknown dose, though +0.11 V without the gate's silicon overlayer (Caraveo-Frescas et al., Applied Physics Letters, 2012).", "limits": "There is no silicon channel, gate metal or fixed charge, and the layer was put at the interface by hand. The potentials have no explicit long-range electrostatics. PET-MAD's energies favour large dipoles more than r²SCAN's do, so it probably exaggerates differences between layers. The slab's free faces can set its gap. The melt's height is fixed by an assumed volume for each oxide, which the added thickness mostly repeats.", "note": "This is one small glass. Its step scatters from glass to glass by 0.6 to 1.2 V, depending on the layer, so only the mean of many is a prediction. A state's shares are of its weight inside VASP's PAW spheres, and another division would give other shares.", "zero_of_the_shifts": "The blank only adds HfO₂ to HfO₂, which should shift nothing, yet its vacuum step lies 0.26 ± 0.05 V from that of the stack with no layer, for an unknown cause. So the zero of these shifts is unsure by about that much, and those from the blank were mostly more negative than the measured ones.", "threshold_shift_of_all_cells_V": {"mean": -0.857, "standard_error": 0.074, "cells": 128, "mean_from_the_stack_with_no_layer": -0.592}, "r2SCAN": {"vacuum_step_hafnia_less_silica_eV": -1.168, "slab_gap_eV": 3.846, "highest_filled_state_shares": {"O": 0.92, "Si": 0.0, "Hf": 0.06, "Gd": 0.01, "Ba": 0.01}, "lowest_empty_state_shares": {"O": 0.15, "Si": 0.0, "Hf": 0.84, "Gd": 0.01, "Ba": 0.0}, "threshold_shift_V": 0.066, "largest_force_left_eV_per_angstrom": 0.185, "dopants": {"Ba": {"effective_coordination_number": 5.54, "oxygen_bond_angstrom": 2.732, "share_of_its_oxygens_on_Si": 0.75, "share_of_its_oxygens_on_Hf": 0.33}, "Gd": {"effective_coordination_number": 5.31, "oxygen_bond_angstrom": 2.281, "share_of_its_oxygens_on_Si": 0.44, "share_of_its_oxygens_on_Hf": 0.56}}, "Si_O_Si_bridges": 42, "oxygens_on_one_Si": 12, "O_O_bonds": 0}, "structure_from_the_learned_potentials": {"cell_angstrom": [10.5, 10.5, 29.0], "elements": "O Si O Si O O Si Si O Si O Si O O O O Si O O O O Si Si O O O Si O O O O O Si O O O O Si O O O O Si O O Si Si Si O O O Si O O Si O O O O O O Si Si O O O O O Si Si Si Si O O O O O Hf O Hf O Hf O O O O Hf O O O Hf O O O Hf Hf O O O O O Hf O O O Hf O O O O O Hf Hf Hf Hf Hf Hf O O Hf O O O O Hf Hf O Hf O O Hf O Hf O O O O Hf Hf Hf O O O O Gd O O O Gd Gd O Gd O Ba O Gd Ba O O O Gd O O", "tags": "1100011110000011101010000110011010101000100101000000110010011111111111001212111211112212122112111112212212221221121221222122121222221111221212111111111111111111111", "positions_angstrom": [[1.46, 1.871, 14.651], [6.407, 1.187, 10.593], [5.775, 4.204, 5.568], [0.482, 7.724, 6.211], [7.397, 4.171, 7.577], [2.903, 2.351, 12.362], [4.438, 8.163, 11.836], [0.155, 8.403, 11.785], [6.989, 3.695, 12.71], [7.151, 4.893, 6.131], [1.87, 5.605, 8.446], [2.647, 4.184, 8.457], [4.549, 8.046, 6.469], [10.038, 4.964, 7.442], [7.026, 2.452, 9.69], [6.791, 5.338, 10.703], [6.207, 6.633, 9.895], [0.224, 9.252, 5.666], [7.417, 7.752, 9.879], [6.677, 8.81, 7.582], [4.822, 1.683, 10.731], [1.114, 0.074, 6.119], [10.056, 5.0, 5.811], [2.691, 8.866, 8.372], [0.391, 0.531, 7.487], [2.892, 3.505, 9.934], [3.822, 2.924, 11.149], [0.072, 7.45, 7.786], [1.223, 1.496, 5.338], [10.161, 5.83, 9.893], [0.421, 1.588, 12.13], [8.544, 4.627, 5.307], [2.306, 9.136, 9.916], [0.797, 4.043, 5.331], [3.31, 10.067, 14.082], [3.434, 2.932, 5.622], [6.77, 10.323, 9.723], [5.918, 7.465, 7.1], [4.088, 4.281, 7.721], [10.306, 6.548, 5.329], [0.819, 3.954, 13.143], [8.363, 1.619, 7.672], [0.286, 5.98, 8.467], [9.923, 9.88, 11.396], [2.669, 10.062, 6.172], [7.365, 3.246, 14.25], [9.507, 0.617, 8.295], [7.537, 9.067, 8.927], [5.611, 6.534, 8.392], [2.092, 7.518, 6.159], [8.942, 9.605, 8.399], [4.738, 3.371, 6.525], [6.976, 0.978, 12.092], [9.872, 1.336, 9.734], [7.131, 2.637, 8.062], [1.788, 3.089, 7.584], [2.041, 8.183, 15.263], [5.706, 2.26, 7.295], [6.842, 6.506, 6.163], [4.63, 4.201, 11.752], [3.612, 9.163, 10.854], [0.338, 0.631, 10.823], [6.034, 4.889, 12.139], [5.661, 8.906, 12.564], [1.153, 8.906, 12.96], [1.149, 8.128, 10.5], [4.95, 7.013, 10.828], [1.687, 0.143, 10.121], [1.484, 2.512, 13.175], [2.527, 8.69, 13.804], [1.808, 2.898, 5.947], [3.081, 8.616, 6.807], [0.596, 1.098, 18.097], [2.054, 9.03, 23.689], [7.449, 1.007, 17.464], [5.554, 9.027, 23.685], [2.263, 2.643, 19.881], [0.234, 6.219, 19.419], [5.919, 5.326, 20.063], [3.805, 2.63, 23.251], [9.998, 10.355, 15.04], [5.25, 8.83, 17.508], [9.191, 0.102, 20.021], [2.504, 4.9, 16.14], [3.807, 4.1, 21.861], [7.306, 4.098, 21.87], [5.768, 2.029, 16.987], [2.063, 6.586, 23.634], [6.259, 4.044, 17.158], [0.304, 4.102, 21.873], [7.304, 2.625, 23.256], [7.535, 6.06, 17.989], [5.467, 0.163, 19.949], [9.054, 6.586, 23.641], [2.612, 6.786, 16.636], [0.199, 2.333, 19.545], [5.167, 7.285, 16.248], [3.719, 6.006, 18.202], [2.094, 5.491, 20.083], [2.058, 3.778, 23.681], [7.308, 1.373, 21.67], [3.425, 7.256, 19.675], [3.813, 6.628, 21.675], [0.297, 1.376, 21.675], [7.718, 4.605, 15.047], [5.557, 5.217, 22.158], [0.302, 9.348, 21.876], [7.307, 6.626, 21.679], [6.107, 6.072, 13.215], [3.803, 9.348, 21.869], [9.052, 3.777, 23.689], [6.709, 5.942, 16.186], [3.604, 1.191, 19.6], [3.806, 7.879, 23.262], [0.285, 9.479, 19.228], [0.304, 7.881, 23.269], [9.054, 5.218, 22.165], [2.108, 10.452, 20.018], [5.556, 1.334, 23.621], [7.305, 7.878, 23.265], [3.803, 1.373, 21.67], [8.862, 5.384, 20.035], [7.307, 9.345, 21.871], [5.556, 6.584, 23.635], [7.392, 7.285, 19.588], [0.303, 2.63, 23.259], [8.619, 2.688, 19.494], [5.555, 10.462, 22.152], [0.306, 6.628, 21.684], [9.052, 9.029, 23.693], [2.053, 10.465, 22.158], [5.552, 3.776, 23.682], [7.19, 4.214, 19.09], [7.231, 8.838, 18.136], [7.457, 9.793, 14.333], [3.306, 8.586, 17.923], [2.053, 1.338, 23.626], [9.053, 10.465, 22.159], [7.384, 0.987, 19.467], [2.058, 5.218, 22.159], [0.882, 6.487, 17.539], [9.051, 1.335, 23.632], [9.382, 7.892, 19.551], [6.02, 2.513, 19.14], [8.976, 0.542, 13.322], [6.161, 2.305, 14.904], [0.42, 4.044, 18.54], [0.014, 9.205, 17.341], [2.693, 4.094, 18.255], [7.497, 7.758, 13.345], [3.413, 7.602, 12.968], [1.309, 0.067, 16.013], [1.498, 7.927, 19.733], [9.446, 4.171, 11.336], [8.76, 2.47, 14.156], [8.529, 9.387, 16.359], [0.041, 4.175, 15.633], [5.376, 7.909, 19.489], [3.836, 2.01, 17.737], [5.257, 10.497, 16.327], [5.457, 0.183, 13.972], [7.953, 7.335, 15.464], [9.452, 7.512, 12.319]]}, "structure_after_r2SCAN": {"cell_angstrom": [10.5, 10.5, 29.0], "elements": "O Si O Si O O Si Si O Si O Si O O O O Si O O O O Si Si O O O Si O O O O O Si O O O O Si O O O O Si O O Si Si Si O O O Si O O Si O O O O O O Si Si O O O O O Si Si Si Si O O O O O Hf O Hf O Hf O O O O Hf O O O Hf O O O Hf Hf O O O O O Hf O O O Hf O O O O O Hf Hf Hf Hf Hf Hf O O Hf O O O O Hf Hf O Hf O O Hf O Hf O O O O Hf Hf Hf O O O O Gd O O O Gd Gd O Gd O Ba O Gd Ba O O O Gd O O", "tags": "1100011110000011101010000110011010101000100101000000110010011111111111001212111211112212122112111112212212221221121221222122121222221111221212111111111111111111111", "positions_angstrom": [[1.537, 1.988, 14.595], [6.426, 1.183, 10.568], [5.775, 4.204, 5.568], [0.482, 7.724, 6.211], [7.397, 4.171, 7.577], [2.993, 2.32, 12.324], [4.508, 8.147, 11.789], [0.256, 8.377, 11.776], [7.07, 3.671, 12.6], [7.151, 4.893, 6.131], [1.87, 5.605, 8.446], [2.647, 4.184, 8.457], [4.549, 8.046, 6.469], [10.038, 4.964, 7.442], [7.058, 2.459, 9.685], [6.858, 5.341, 10.678], [6.241, 6.617, 9.879], [0.224, 9.252, 5.666], [7.432, 7.754, 9.875], [6.677, 8.81, 7.582], [4.845, 1.656, 10.651], [1.114, 0.074, 6.119], [10.056, 5.0, 5.811], [2.691, 8.866, 8.372], [0.391, 0.531, 7.487], [2.894, 3.484, 9.914], [3.865, 2.899, 11.094], [0.072, 7.45, 7.786], [1.223, 1.496, 5.338], [10.134, 5.84, 9.882], [0.531, 1.568, 12.076], [8.544, 4.627, 5.307], [2.38, 9.127, 9.917], [0.797, 4.043, 5.331], [3.403, 10.102, 13.987], [3.434, 2.932, 5.622], [6.773, 10.325, 9.698], [5.918, 7.465, 7.1], [4.088, 4.281, 7.721], [10.306, 6.548, 5.329], [0.926, 3.994, 12.943], [8.363, 1.619, 7.672], [0.286, 5.98, 8.467], [10.013, 9.837, 11.332], [2.669, 10.062, 6.172], [7.53, 3.241, 14.119], [9.507, 0.617, 8.295], [7.537, 9.067, 8.927], [5.611, 6.534, 8.392], [2.092, 7.518, 6.159], [8.942, 9.605, 8.399], [4.738, 3.371, 6.525], [7.015, 0.977, 12.052], [9.902, 1.323, 9.732], [7.131, 2.637, 8.062], [1.788, 3.089, 7.584], [2.222, 8.192, 15.213], [5.706, 2.26, 7.295], [6.842, 6.506, 6.163], [4.697, 4.169, 11.654], [3.718, 9.172, 10.805], [0.413, 0.609, 10.784], [6.08, 4.857, 12.091], [5.756, 8.859, 12.496], [1.226, 8.956, 12.946], [1.266, 8.086, 10.515], [4.975, 6.962, 10.809], [1.755, 0.132, 10.082], [1.566, 2.545, 13.092], [2.621, 8.717, 13.746], [1.808, 2.898, 5.947], [3.081, 8.616, 6.807], [0.85, 0.987, 17.94], [2.282, 8.802, 23.421], [7.727, 0.914, 17.2], [5.782, 8.8, 23.417], [2.469, 2.509, 19.659], [0.494, 6.04, 19.172], [6.078, 5.044, 19.851], [4.033, 2.402, 22.983], [10.122, 10.423, 15.002], [5.478, 8.817, 17.528], [9.421, -0.121, 19.795], [2.832, 4.916, 15.795], [4.035, 3.872, 21.592], [7.535, 3.87, 21.601], [6.006, 1.931, 16.851], [2.291, 6.359, 23.365], [6.476, 3.946, 17.017], [0.532, 3.875, 21.604], [7.532, 2.398, 22.987], [7.716, 5.974, 17.846], [5.625, -0.048, 19.607], [9.282, 6.358, 23.372], [2.974, 6.735, 16.423], [0.405, 2.23, 19.342], [5.352, 7.292, 16.188], [3.994, 5.857, 17.981], [2.331, 5.301, 19.829], [2.286, 3.55, 23.413], [7.536, 1.145, 21.401], [3.664, 7.061, 19.475], [4.041, 6.4, 21.407], [0.525, 1.149, 21.406], [7.858, 4.61, 14.906], [5.785, 4.989, 21.889], [0.53, 9.12, 21.607], [7.535, 6.398, 21.41], [6.101, 6.002, 13.208], [4.031, 9.12, 21.6], [9.28, 3.549, 23.421], [6.813, 5.86, 16.102], [3.78, 1.065, 19.35], [4.034, 7.651, 22.994], [0.548, 9.292, 19.056], [0.532, 7.653, 23.0], [9.282, 4.99, 21.897], [2.338, 10.282, 19.791], [5.784, 1.106, 23.353], [7.533, 7.65, 22.997], [4.031, 1.145, 21.401], [9.098, 5.185, 19.796], [7.535, 9.117, 21.602], [5.784, 6.356, 23.366], [7.671, 7.173, 19.427], [0.531, 2.402, 22.991], [8.848, 2.463, 19.273], [5.784, 10.234, 21.884], [0.535, 6.401, 21.415], [9.28, 8.801, 23.425], [2.281, 10.237, 21.89], [5.78, 3.548, 23.414], [7.427, 4.033, 18.923], [7.485, 8.942, 18.212], [7.6, 9.707, 14.243], [3.564, 8.486, 17.848], [2.281, 1.11, 23.358], [9.281, 10.238, 21.89], [7.628, 0.707, 19.184], [2.286, 4.991, 21.891], [1.231, 6.344, 17.337], [9.279, 1.107, 23.364], [9.652, 7.697, 19.31], [6.293, 2.291, 18.914], [9.092, 0.508, 13.259], [6.384, 2.258, 14.792], [0.608, 3.923, 18.292], [0.26, 9.086, 17.178], [2.886, 3.966, 17.929], [7.582, 7.667, 13.301], [3.468, 7.606, 12.908], [1.507, 0.104, 15.912], [1.745, 7.735, 19.549], [9.482, 4.006, 11.194], [8.949, 2.528, 13.938], [8.715, 9.326, 16.278], [0.206, 4.419, 15.388], [5.642, 7.68, 19.325], [4.04, 1.933, 17.513], [5.466, 10.422, 16.26], [5.593, 0.159, 13.898], [8.073, 7.254, 15.42], [9.58, 7.48, 12.342]]}, "run_times": ["melt and quench of 2 cells with the learned potential PET-MAD, 64 runs (163 atoms): 2,073 to 5,103 s each on 4 vCPUs (AMD EPYC, Intel Xeon).", "r²SCAN relaxation in VASP, 128 runs (163 atoms): 1,079 to 4,768 s each on 16 vCPUs (AMD EPYC, Intel Xeon).", "HSE06 single point in VASP, 4 runs (163 atoms): 1,829 to 2,457 s each on 16 vCPUs (AMD EPYC, Intel Xeon)."]}